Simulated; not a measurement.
{"formula": "LaMgAuP2", "space_group": "P3m1", "property": "Seebeck coefficient against doping and temperature", "of": {"carriers": "holes"}, "method": {"name": "Boltzmann equation at a constant relaxation time, on r²SCAN's bands with spin–orbit coupling", "program": "The DFT code and BoltzTraP2 26.3.1", "known_error": "In our tests on 18 doped crystals with gaps under 1 eV in r²SCAN, it missed 76 measured coefficients by 24 μV/K in the median, and nine in ten by under 100."}, "notes": ["Each mass is that of one parabolic band with as many holes and the same conductivity or Seebeck coefficient. Those are of the holes alone, and count the undoped crystal's own among them.", "The values without an axis are for grains of all orientations side by side.", "While one sign of carrier conducts, the coefficient depends on how the relaxation time changes with energy, and not on its length. The second set of values has scattering in proportion to the density of states, which in doped crystals missed measurements by more, nearly always falling short, and sometimes had the wrong sign.", "The highest power factor is sought among the dopings of 10¹⁷ to 10²¹ per cm³ that give the coefficient the carriers' own sign, and leave the Fermi level within 0.5 eV of the gap.", "Doping only moves the Fermi level in the static crystal's bands, which is crude at 10²¹ per cm³. Phonon drag and polarons are left out, and whether the crystal can be so doped or so heated isn't calculated."], "caution": "Some of these results are doubtful; see the notes after them.", "structure": {"cell": {"a": 4.243, "c": 6.985}, "sites": [["La", "1a", 0, 0, 0], ["Mg", "1b", "1/3", "2/3", 0.4005], ["Au", "1c", "2/3", "1/3", 0.664], ["P", "1b", "1/3", "2/3", 0.7658], ["P", "1c", "2/3", "1/3", 0.2674]], "relaxed_in": "r²SCAN", "starting_structure": "a calculated one, made by putting other elements into a structure from the Materials Project or the Crystallography Open Database and relaxing it with the learned potential PET-OMat"}, "values": {"net_doping_per_cm3": [1e+18, 1e+19, 1e+20, 1e+21], "seebeck_coefficient_microvolt_per_K": {"300 K": [431, 244, 102, 26], "600 K": [439, 348, 171, 53], "900 K": [61, 304, 220, 81]}, "seebeck_coefficient_with_scattering_by_density_of_states_microvolt_per_K": {"300 K": [null, null, 58, 0], "600 K": [434, 272, 108, 7], "900 K": [250, 294, 150, 21]}, "seebeck_coefficient_by_axis_microvolt_per_K": {"a": {"300 K": [434, 246, 102, 27], "600 K": [465, 350, 172, 55], "900 K": [121, 324, 222, 84]}, "c": {"300 K": [null, 234, 98, 23], "600 K": [352, 341, 169, 46], "900 K": [-91, 234, 215, 70]}}, "conductivity_over_relaxation_time_1e18_per_ohm_m_s": {"300 K": [0.053, 0.53, 5.6, 43], "600 K": [0.063, 0.54, 5.4, 42], "900 K": [0.38, 0.65, 5.1, 40]}, "conductivity_over_relaxation_time_by_axis_1e18_per_ohm_m_s": {"a": {"300 K": [0.061, 0.62, 6.7, 52], "600 K": [0.073, 0.64, 6.4, 50], "900 K": [0.41, 0.75, 6.1, 48]}, "c": {"300 K": [null, 0.36, 3.5, 27], "600 K": [0.044, 0.35, 3.4, 25], "900 K": [0.32, 0.43, 3.2, 23]}}, "undoped_seebeck_coefficient_microvolt_per_K": {"300 K": null, "600 K": -14, "900 K": 7}, "undoped_seebeck_coefficient_with_scattering_by_density_of_states_microvolt_per_K": {"300 K": null, "600 K": 325, "900 K": 226}, "undoped_seebeck_coefficient_by_axis_microvolt_per_K": {"a": {"300 K": null, "600 K": 87, "900 K": 68}, "c": {"300 K": null, "600 K": -235, "900 K": -144}}, "undoped_conductivity_over_relaxation_time_1e18_per_ohm_m_s": {"300 K": 4.9e-05, "600 K": 0.033, "900 K": 0.37}, "undoped_conductivity_over_relaxation_time_by_axis_1e18_per_ohm_m_s": {"a": {"300 K": 4.9e-05, "600 K": 0.034, "900 K": 0.4}, "c": {"300 K": 4.9e-05, "600 K": 0.031, "900 K": 0.33}}, "undoped_carriers_of_each_sign_per_cm3": {"300 K": 450000000000000.0, "600 K": 3.2e+17, "900 K": 3.9e+18}, "fermi_level_below_the_valence_band_top_eV": {"300 K": [-0.06, 0.0, 0.12, 0.41], "600 K": [-0.18, -0.06, 0.09, 0.4], "900 K": [-0.22, -0.14, 0.05, 0.38]}, "conductivity_mass_in_electron_masses": {"300 K": [0.53, 0.53, 0.5, 0.65], "600 K": [0.52, 0.52, 0.52, 0.67], "900 K": [0.54, 0.54, 0.55, 0.71]}, "seebeck_mass_in_electron_masses": {"300 K": [null, 0.64, 0.79, 0.86], "600 K": [0.75, 0.76, 0.8, 0.9], "900 K": [0.8, 0.81, 0.83, 0.94]}, "highest_power_factor_over_relaxation_time_1e10_W_per_m_K2_s": {"300 K": 5.8, "600 K": 17, "900 K": 30}, "doping_at_that_power_factor_per_cm3": {"300 K": 1e+20, "600 K": 2e+20, "900 K": 3e+20}, "seebeck_coefficient_at_that_power_factor_microvolt_per_K": {"300 K": 102, "600 K": 126, "900 K": 136}, "gap_of_these_bands_eV": 0.56}, "ground_state": {"method": "r²SCAN", "program": "dft", "energy_above_hull_meV_per_atom": 0, "magnetic_order": "none"}, "notes_on_the_results": {"notes": ["The undoped crystal's own electrons and holes change the coefficient by 10 μV/K or more up to 10¹⁸ per cm³ at 600 K and up to 10¹⁹ at 900 K, and the second set's often at heavier doping and lower temperature too. Those values hang on the gap, and on giving electrons and holes the same relaxation time. r²SCAN usually makes a gap too narrow. HSE06 gives these bands a gap of 0.81 eV.", "The bands have a gap of 0.56 eV, against a gap of 0.61 eV without spin–orbit coupling. r²SCAN puts empty f bands too low and filled ones too high, so these results would be unreliable if the narrow f bands of La lay near a band edge, which this calculation doesn't tell.", "Within 0.3 eV of their top, the valence bands have maxima at Γ (one valley) and at Γ (one valley, 0.10 eV lower).", "The sums count the calculated bands' states within 1.2 eV of the band edges, with BoltzTraP2's limit on the Fermi function's argument (fd._FD_XMAX) set to 60. For the second set, our script finds the mean squared velocity at each energy in bins of 0.005 meV, on up to eight randomly shifted k-meshes.", "BoltzTraP2 interpolated the bands from 232 k-points that symmetry leaves distinct, and misses further points near the edges by about 3 meV. As a check, the sums were repeated with those further points in the interpolation, with other random shifts. That changes the given tables of Seebeck coefficients and conductivities by 9% or less, with a coefficient's size taken as at least 86 μV/K and at most 500. Any that it changes by over 10%, or doesn't give, is null, as is an axis's coefficient wherever its conductivity is. So is any mass or power factor that rests on one, or itself changes by over 10%, or whose best doping isn't settled.", "The undoped values hang on the gap, and the coefficient above all on the assumption that electrons and holes have the same relaxation time. At 600 K the two sets disagree even in its sign, so the bands alone don't settle it. At 300 K they hold only for a perfect crystal, since a real one's defects can outnumber so few carriers.", "The remaining notes are on the crystal's structure and ground state.", "At its size, the gap in r²SCAN is typically 20 to 40% too narrow, by our tests, and can be under half the real one."]}, "run_times": {"this_property": ["r²SCAN+SOC single point with band energies, 3 runs (5 atoms, 240 k-points): from 10 s (bands at 56 k-points) to 18 s (bands at 142 k-points) on 16 vCPUs (AMD EPYC), summing to 40 s.", "BoltzTraP2, band interpolation and Boltzmann transport, 2 runs (5 atoms, 10 bands): 27 s (272 irreducible k-points) and 30 s (232 irreducible k-points) on 4 vCPUs (AMD EPYC).", "BoltzTraP2, band interpolation and search for valleys (5 atoms, 10 bands, 232 irreducible k-points): 4 s on 4 vCPUs (AMD EPYC).", "Together these used 15 vCPU-minutes."]}}